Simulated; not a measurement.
{"material": "amorphous Si₇₂Al₂₂Ca₆ oxynitride with 70% N", "family": "silicate glasses and oxynitrides", "design": {"base": "Si", "second": "Al", "second_percent": 22, "third": "Ca", "third_percent": 6, "fourth": null, "fourth_percent": 0, "nitrogen": 70}, "nominal_atomic_percent": {"Al": 9.34, "Ca": 2.55, "N": 40.28, "O": 17.26, "Si": 30.57}, "method": "One cell of this glass, which learned potentials quenched from the melt and DFT then relaxed. One cell's values scatter about the glass's. Springs kept the hot anions from pairing. So fast a quench leaves more disorder than a real glass has, and the composition may really crystallise or unmix. VASP then calculated the cells in r²SCAN+rVV10 at one k-point, without spin. A cell counts as relaxed if no force is over 0.15 eV/Å. A learned potential proposes how the ions follow a strain or a field, and directions in which it slides are pinned. That can leave one cell's modulus a fifth too high. The moduli are Voigt's averages, an upper bound. Neighbours are counted within 1.32 times the cation's usual distance to its three nearest anions, and their means are over the cations. The mean bond length averages each kind of bond's median. The formation energy is from the elements' crystals and molecules, whose runs had their own cutoff and k-meshes, with no correction. The electrons' responses are plain r²SCAN's. The spectrum is of independent electrons on a finer mesh, with the empty bands raised by HSE06's shift. Tauc's line is fitted where α is 30,000 to 200,000 per cm, and no gap is given where it ends well below the cells' lowest transitions. The index is at 633 nm, from ε∞ in a finite field, with that spectrum's dispersion.", "check_against_measurements": {"summary": "Against measurements on dense films and bulk glasses of oxides and oxynitrides, this method's mean error, and its root-mean-square error in a change, were: density 1% low and 5% (45 cases); Young's modulus 18% low and 21% (29 cases); index 1% high and 3% (34 cases); dielectric constant κ 3% low and 37% (76 cases); Tauc gap 13% low and 23% (31 cases, and 1 with no value). Over amorphous materials of all sorts, they were 1% high and 2% for 50 bond lengths, and 1% high and 13% for 53 coordination numbers. No formation energy or thermal conductivity was compared.", "properties": {"density": {"bar": "met", "least_change_taken_as_resolved": "12%"}, "Young's modulus": {"bar": "missed, with an error in a change of 21% (23% among films), against a bar of 11% and 64% for predicting no change", "least_change_taken_as_resolved": "26%"}, "refractive index": {"bar": "missed, with an error in a change of 4.1% among films, against a bar of 3.5% and 19% for predicting no change", "least_change_taken_as_resolved": "7%"}, "dielectric constant κ": {"bar": "missed, with an error in a change of 37% (45% among films), against a bar of 15% and 90% for predicting no change", "least_change_taken_as_resolved": "45%"}, "Tauc gap": {"bar": "missed, with an error in a change of 23%, against a bar of 9% and 39% for predicting no change", "least_change_taken_as_resolved": "26%"}, "mean bond length": {"bar": "missed, with an error in a change of 2.7% among films, against a bar of 2% and 22% for predicting no change", "least_change_taken_as_resolved": "4%"}, "mean coordination number": {"bar": "missed, with an error in a change of 13% (15% among films), against a bar of 10% and 69% for predicting no change", "least_change_taken_as_resolved": "17%"}}}, "atoms_in_the_cell": {"Al": 10, "Ca": 2, "N": 40, "O": 17, "Si": 30}, "density_g_per_cm3": 2.887, "youngs_modulus_gpa": 179.45, "mean_coordination": 4.143, "mean_bond_length_angstrom": 1.81, "formation_energy_ev_per_atom": -1.659, "bulk_modulus_gpa": 132.816, "shear_modulus_gpa": 70.383, "failures": [], "structure_from_the_learned_potential": {"cubic_cell_side_angstrom": 10.532, "positions_angstrom": {"Al": [[1.14, 10.215, 5.029], [4.16, 4.001, 2.607], [10.434, 8.638, 7.439], [5.871, 1.246, 6.192], [4.474, 1.155, 1.659], [0.981, 7.33, 1.892], [6.566, 5.831, 3.83], [5.06, 9.55, 7.665], [8.516, 0.182, 4.977], [8.008, 8.058, 8.684]], "Ca": [[3.079, 7.586, 9.359], [5.622, 8.753, 4.006]], "N": [[9.329, 2.678, 6.009], [2.941, 4.021, 4.035], [5.074, 10.06, 5.84], [6.385, 5.602, 7.919], [4.94, 5.727, 2.663], [9.976, 2.315, 8.634], [0.106, 4.263, 4.388], [1.247, 4.048, 1.94], [9.573, 10.346, 1.096], [4.249, 4.539, 6.399], [5.212, 2.596, 2.724], [7.658, 1.324, 9.954], [4.275, 7.353, 6.938], [6.421, 8.386, 7.995], [2.332, 6.455, 0.978], [6.248, 4.733, 0.217], [7.151, 1.501, 4.74], [7.257, 6.769, 2.189], [1.345, 9.391, 9.935], [0.571, 4.536, 10.148], [8.478, 4.199, 9.18], [7.803, 4.411, 4.2], [0.015, 4.763, 7.304], [4.27, 1.957, 5.588], [1.056, 9.067, 2.455], [7.987, 6.739, 10.034], [5.117, 1.795, 0.125], [1.74, 2.789, 6.361], [3.66, 8.316, 2.705], [2.676, 0.03, 3.997], [10.131, 0.334, 4.059], [0.62, 8.621, 5.71], [1.795, 6.163, 5.955], [3.019, 0.181, 1.124], [9.351, 2.659, 0.802], [3.602, 4.045, 0.673], [5.481, 3.195, 8.74], [9.478, 5.365, 1.965], [6.714, 6.891, 5.402], [9.529, 6.693, 4.627]], "O": [[7.693, 1.218, 2.322], [4.881, 7.082, 0.527], [2.518, 0.148, 6.469], [8.856, 7.799, 7.019], [9.988, 7.72, 0.867], [5.874, 0.703, 7.962], [9.409, 9.124, 9.076], [0.686, 7.3, 8.284], [2.308, 1.267, 8.915], [8.44, 0.346, 6.792], [0.346, 0.551, 7.058], [6.658, 3.175, 6.473], [5.495, 0.12, 2.809], [8.002, 9.066, 4.711], [3.856, 9.709, 9.054], [2.605, 5.601, 8.209], [1.297, 6.439, 3.469]], "Si": [[1.496, 4.617, 3.5], [8.5, 1.169, 0.977], [4.987, 3.513, 10.393], [9.285, 5.178, 3.769], [2.699, 9.684, 2.513], [0.228, 3.637, 5.974], [8.624, 6.661, 1.113], [6.34, 1.483, 3.198], [5.979, 6.068, 1.251], [2.655, 10.465, 9.956], [6.038, 1.608, 9.3], [10.332, 9.231, 10.458], [9.5, 1.472, 7.228], [1.817, 1.332, 7.373], [7.807, 3.067, 5.258], [5.946, 7.067, 7.039], [3.806, 6.963, 1.819], [3.715, 0.374, 5.291], [1.15, 5.976, 7.529], [3.313, 3.316, 5.555], [0.708, 7.106, 4.967], [5.643, 4.16, 7.371], [3.38, 5.999, 6.692], [10.161, 4.085, 8.774], [8.29, 7.632, 5.441], [7.22, 5.32, 9.425], [8.692, 2.625, 9.731], [2.083, 4.755, 0.581], [10.281, 4.044, 1.13], [10.356, 10.164, 2.598]]}}, "structure_relaxed_by_dft": {"cubic_cell_side_angstrom": 10.521, "positions_angstrom": {"Al": [[1.117, 10.23, 5.091], [4.156, 3.993, 2.593], [10.419, 8.599, 7.452], [5.867, 1.247, 6.184], [4.474, 1.144, 1.651], [0.996, 7.324, 1.882], [6.551, 5.823, 3.822], [5.042, 9.534, 7.653], [8.497, 0.171, 4.974], [7.994, 8.055, 8.678]], "Ca": [[3.059, 7.598, 9.346], [5.602, 8.738, 4.016]], "N": [[9.314, 2.686, 5.997], [2.946, 4.031, 4.02], [5.073, 10.055, 5.832], [6.382, 5.597, 7.908], [4.938, 5.729, 2.654], [9.967, 2.307, 8.613], [0.106, 4.254, 4.372], [1.253, 4.049, 1.933], [9.553, 10.315, 1.103], [4.26, 4.545, 6.379], [5.225, 2.598, 2.685], [7.647, 1.32, 9.947], [4.271, 7.367, 6.928], [6.407, 8.385, 7.998], [2.343, 6.448, 0.971], [6.234, 4.732, 0.213], [7.145, 1.504, 4.733], [7.258, 6.77, 2.19], [1.347, 9.376, 9.911], [0.576, 4.52, 10.131], [8.47, 4.188, 9.174], [7.786, 4.408, 4.19], [0.02, 4.759, 7.285], [4.27, 1.96, 5.568], [1.045, 9.052, 2.454], [7.974, 6.734, 10.028], [5.088, 1.77, 0.101], [1.752, 2.803, 6.343], [3.645, 8.303, 2.723], [2.643, 0.026, 4.022], [10.113, 0.334, 4.073], [0.617, 8.611, 5.73], [1.803, 6.162, 5.944], [3.003, 0.181, 1.142], [9.352, 2.636, 0.805], [3.602, 4.03, 0.67], [5.482, 3.192, 8.729], [9.463, 5.345, 1.956], [6.697, 6.88, 5.393], [9.517, 6.684, 4.621]], "O": [[7.679, 1.184, 2.323], [4.885, 7.1, 0.526], [2.539, 0.156, 6.491], [8.833, 7.783, 7.014], [9.987, 7.703, 0.867], [5.868, 0.702, 7.94], [9.405, 9.107, 9.066], [0.685, 7.269, 8.298], [2.292, 1.281, 8.917], [8.431, 0.342, 6.788], [0.362, 0.579, 6.99], [6.649, 3.164, 6.467], [5.469, 0.12, 2.825], [7.986, 9.048, 4.698], [3.851, 9.713, 9.05], [2.622, 5.597, 8.2], [1.288, 6.427, 3.459]], "Si": [[1.495, 4.62, 3.494], [8.491, 1.159, 0.98], [4.988, 3.498, 10.383], [9.274, 5.169, 3.757], [2.682, 9.675, 2.537], [0.232, 3.638, 5.957], [8.619, 6.646, 1.114], [6.331, 1.482, 3.197], [5.984, 6.076, 1.242], [2.647, 10.468, 9.957], [6.029, 1.601, 9.279], [10.325, 9.219, 10.455], [9.493, 1.475, 7.205], [1.829, 1.356, 7.365], [7.799, 3.067, 5.25], [5.942, 7.07, 7.036], [3.807, 6.961, 1.823], [3.711, 0.374, 5.289], [1.16, 5.961, 7.52], [3.317, 3.322, 5.537], [0.705, 7.106, 4.964], [5.639, 4.158, 7.361], [3.39, 6.004, 6.679], [10.152, 4.083, 8.753], [8.274, 7.612, 5.433], [7.215, 5.311, 9.414], [8.689, 2.612, 9.72], [2.087, 4.747, 0.573], [10.278, 4.029, 1.126], [10.336, 10.147, 2.614]]}}, "run_times": ["melt and quench on the learned potential PET-MAD-S 1.6 (with VASP's single points, to correct its pressure), 6 runs (97 to 101 atoms): 5,475 to 7,598 s each on 4 vCPUs (AMD EPYC).", "r²SCAN+rVV10 relaxation in VASP, 6 runs (97 to 101 atoms): 233 to 473 s each on 16 vCPUs (AMD EPYC).", "r²SCAN response to a field in VASP, 4 runs (97 to 101 atoms): 727 to 1,452 s each on 16 vCPUs (AMD EPYC).", "r²SCAN+rVV10 force constants in VASP, 4 runs (97 to 101 atoms): 351 to 708 s each on 16 vCPUs (AMD EPYC).", "r²SCAN+rVV10 elastic constants in VASP, 6 runs (97 to 101 atoms): 452 to 897 s each on 16 vCPUs (AMD EPYC, Intel Xeon).", "HSE06 levels in VASP, 4 runs (97 to 101 atoms): 86 to 146 s each on 16 vCPUs (AMD EPYC).", "r²SCAN optical spectrum in VASP, 4 runs (97 to 101 atoms): 340 to 694 s each on 16 vCPUs (AMD EPYC)."]}